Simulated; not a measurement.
{"formula": "Sr2PdAl3", "space_group": "P6_3/mmc", "property": "electric field gradients and quadrupole couplings", "method": {"name": "r²SCAN", "program": "our DFT code", "known_error": "In our tests on 74 crystals, 83 quadrupole couplings of various elements lay typically 10% from the measured ones, and within 25% four times in five, though small ones can be far off."}, "notes": ["The gradients are for atoms at rest. Vzz is the tensor's principal value of largest size. A coupling is the size of eQVzz/h, for the isotope's tabulated quadrupole moment Q (Stone, IAEA, INDC(NDS)-0833, 2021).", "The gradient at Pd is what is left of large parts that cancel. In our repeats of gradients over 0.3 × 10²¹ V/m² that passed our other checks, our DFT code's and VASP's sizes differed by over a quarter at 3 of 36 sites of Pd and 12 of 55 of Pt."], "caution": "Some of these results are doubtful; see the notes after them.", "values": {"sites": {"Sr": {"Vzz_1e21_V_per_m2": 3.7, "asymmetry": 0.0, "isotope": "87Sr", "quadrupole_coupling_size_MHz": 27.3, "highest_NQR_line_MHz": 4.55}, "Pd": {"Vzz_1e21_V_per_m2": -1.53, "asymmetry": 0.0, "isotope": "105Pd", "quadrupole_coupling_size_MHz": 24.4, "highest_NQR_line_MHz": 7.31}, "Al": {"Vzz_1e21_V_per_m2": -1.23, "asymmetry": 0.45, "Vzz_axis": "along c", "isotope": "27Al", "quadrupole_coupling_size_MHz": 4.36, "highest_NQR_line_MHz": 1.26}}}, "structure": {"cell": {"a": 5.883, "c": 9.021}, "sites": [["Sr", "4f", "1/3", "2/3", 0.055], ["Pd", "2a", 0, 0, 0], ["Al", "6h", 0.8448, 0.6896, 0.25]], "relaxed_in": "r²SCAN", "starting_structure": "a calculated one from the Alexandria database"}, "ground_state": {"method": "r²SCAN", "program": "our DFT code", "energy_above_hull_meV_per_atom": 61, "magnetic_order": "none"}, "notes_on_the_results": {"notes": ["By Löwdin's projections, Al's p orbital along the axis of Vzz holds 0.82 electrons, and the two across it 0.70 each on average. These counts move charge from anions to cations, so they compare only between sites with like neighbours, and to about 0.03 electron. In our tests an imbalance of under 0.2 electron followed the gradient poorly.", "At Sr and Pd, a coarser mesh of k-points may change the gradient by up to a quarter, or by 0.04 × 10²¹ V/m² where it is small."]}, "run_times": {"this_property": ["Our DFT code, r²SCAN single point with electric field gradients (12 atoms, 847 k-points): 7 s on 16 vCPUs (AMD EPYC).", "Our DFT code, r²SCAN single point with electric field gradients (12 atoms, 486 k-points): 19 s on 4 vCPUs (Intel Xeon).", "Our DFT code, r²SCAN single point (12 atoms, 486 k-points): 18 s on 4 vCPUs (AMD EPYC).", "Together these used 4.3 vCPU-minutes."]}}